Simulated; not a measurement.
{"formula": "Ga2O3", "space_group": "C2/m", "property": "quasiparticle band gap", "method": {"name": "G₀W₀ from r²SCAN, without phonons or spin–orbit coupling, but for the values that name the coupling", "program": "dft", "known_error": "In our tests on 25 oxides such as SnO₂, CaO and LaAlO₃, G₀W₀ from r²SCAN missed 12 measured band gaps by 0.4 eV on average, either way, and lay 0.3 above 13 edges of absorption."}, "notes": ["For the gap with spin–orbit coupling, each band edge is moved as the coupling moves it in r²SCAN.", "Excitons absorb light below this gap: by some tens of meV in a covalent semiconductor, by up to several tenths of an eV in an oxide, and by 1 to 4 eV where molecular ions or separate groups, such as NO₂⁻ or VO₄³⁻, hold them.", "The DFT code gives the quasiparticle levels, and our own scripts extrapolate them in plane waves and k-points and interpolate them onto a denser mesh of k-points.", "Coordinates of k are in the reciprocal axes of the conventional cell."], "caution": "Some of these results are doubtful; see the notes after them.", "structure": {"cell": {"a": 12.257, "b": 3.039, "c": 5.808, "beta": 103.8}, "sites": [["Ga", "4i", 0.0905, 0, 0.2948], ["Ga", "4i", 0.3413, 0, 0.1855], ["O", "4i", 0.1642, 0, 0.6091], ["O", "4i", 0.1733, 0, 0.0635], ["O", "4i", 0.4963, 0, 0.7562]], "relaxed_in": "r²SCAN", "starting_structure": "a measured one from the Crystallography Open Database"}, "values": {"band_gap_eV": 4.84, "gap_type": "indirect, but nearly direct", "valence_top_at": "zone-boundary point k = (1, 0, −0.5)", "conduction_bottom_at": "Γ", "least_direct_gap_eV": 4.94, "least_direct_gap_at": "Γ", "numerical_error_eV": 0.08, "quasiparticle_weight_at_valence_top": 0.78, "quasiparticle_weight_at_conduction_bottom": 0.84, "gap_between_the_same_states_in_r²SCAN_eV": 3.04, "gap_between_the_same_states_with_bare_exchange_eV": 12.8, "band_gap_with_spin_orbit_eV": 4.84, "least_direct_gap_with_spin_orbit_eV": 4.94}, "measured": ["The measured band gap is 4.85 eV, at an unstated temperature, taken here to be of the form with space group C2/m (quoted by Barbosa et al., arXiv:1908.09569, 2019).", "Another published value of the band gap is 4.55 eV, at room temperature, by reflection electron energy loss spectroscopy, on a homoepitaxial film, taken here to be of the form with space group C2/m (Wakabayashi et al., Applied Physics Letters, 2018).", "The measured least direct gap is 5.04 eV, with the exciton modelled separately, at an unstated temperature, by spectroscopic ellipsometry, on a single crystal (Mock et al., arXiv:1704.06711, 2017).", "A measured gap includes the effects of vibrations and of spin–orbit coupling, which usually narrow it, and an optical one is lower again by the exciton's binding. Where the gap is indirect, a value that isn't said to be direct or indirect may be the lowest direct gap.", "Measured: band gap 4.6 eV (beta, monoclinic, powder, 300 K, diffuse reflectance).", "Measured: band gap 4.9 eV (direct).", "Measured: band gap 4.9 eV (monoclinic).", "Measured: smallest direct gap 4.9 eV (β, ARPES)."], "ground_state": {"method": "r²SCAN", "program": "dft", "energy_above_hull_meV_per_atom": 0, "band_gap_eV": 3.02, "magnetic_order": "none"}, "notes_on_the_results": {"notes": ["Other k-points, in another valley or along a flat band, lie so near an edge in energy that whether the gap is direct is too close to tell.", "On 72 k-points, with the screening and the empty bands cut off at 100 eV, G₀W₀'s gap is an unconverged 4.49 eV. Extrapolating the mesh, from 48 and 72 points, changes that by −0.02 eV. Extrapolating the basis, by runs with harder PAW files and cutoffs of up to 260 eV on a coarser mesh, and by a remainder that is fitted to higher cutoffs in small cells, changes it by +0.38 eV. The numerical error is about ±0.08 eV, mostly from the basis.", "Spin–orbit coupling changes r²SCAN's gap by under 0.02 eV."]}, "run_times": {"this_property": ["G₀W₀@r²SCAN quasiparticle energies with their ground state, 5 runs (10 atoms): from 10 s (6 k-points, 283 bands, 100 eV screening cutoff) to 10 min (48 k-points, 283 bands, 100 eV screening cutoff) on 4 vCPUs, summing to 17 min.", "G₀W₀@r²SCAN quasiparticle energies with their ground state (10 atoms, 72 k-points, 283 bands, 100 eV screening cutoff): 2.5 min on 16 vCPUs (AMD EPYC).", "r²SCAN single point with band energies, 2 runs (10 atoms, 96 k-points): 9 s (bands at 32 k-points) and 12 s (bands at 1 k-point) on 4 vCPUs (Intel Xeon).", "r²SCAN+SOC single point with band energies (10 atoms, 96 k-points, with a search for the band edges): 81 s on 16 vCPUs (Intel Xeon).", "Together these used 2.2 vCPU-hours."]}}